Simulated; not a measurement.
{"property": "migration barrier of a dopant or an impurity", "host": "GaP", "host_structure": "zinc-blende", "guest": "V", "defect": "interstitial V", "charge": 0, "unpaired_electrons": 5, "choice_of_charge": "A rough first look in r²SCAN tried the charges +4, +3, +2, +1 and 0, and set aside +3, for which it had no lowest form that held its carriers. This one was taken as the lowest of the rest over part of the gap. It needn't be the stable one at a given Fermi level.", "definition": "The highest point of the lowest path that was found on which the guest can travel without end in at least one direction, counted from the defect's lowest form (a form is a relaxed local minimum), at a fixed charge and spin. As for diffusion in equilibrium, the path needn't pass through that form, though a guest that starts there has to get out of it first. The guest may take a host atom's site while that atom stays beside it (within 3.3 Å for the lowest form, unless the path has a lower one, and about 4.7 Å on the way, or 0.3 Å more in the larger cell). It leaves out the energy to form the defect, and any trapping at others.", "method": "Plane-wave PAW DFT in our DFT code, on the host's r²SCAN lattice, with the supercell fixed and all atoms free. Forms were relaxed from many starts and joined by climbing-image elastic bands, in r²SCAN at 420 eV, in 64 sites with 2×2×2 k-points. The search then went on from its low forms and hops in 216 sites with one mean-value k-point. In all it took 167 relaxations and 105 bands in r²SCAN. r²SCAN's barrier is from single points on the deciding structures, at 520 eV with 2×2×2 k-points. HSE06's adds to each of those the change from r²SCAN to HSE06 in the 64-site cell, where both relaxed the forms and the bands. HSE06 had no search of its own. The number of unpaired electrons was held, and a path on which it changes could be lower. There is no zero-point, thermal, spin–orbit or added dispersion term.", "known_errors": "Against measured barriers of interstitials, r²SCAN missed 13 in covalent semiconductors, mostly silicon, by 0.11 eV on average (at worst 0.75 too low); 5 of H, Li and He in TiO₂, SnO₂ and In₂O₃ by 0.42 eV on average (at worst 1.15 too low); and 10 loosely measured ones, most in nitrides, by 0.43 eV on average (at worst 1.15 too low). HSE06 did about as well. None was of a halogen or in HfO₂, ZrO₂ or Al₂O₃, and a measured barrier can include trapping or be along a harder direction. The search can miss a lower form or path. A second one, with other random starts and twice the effort, moved 3 of 97 barriers by over 0.1 eV. VASP, on the same structures, came within 0.02 eV of 18 r²SCAN barriers of closed-shell defects in hosts with a gap, on average, and 0.11 at worst.", "migration_barrier_eV": {"r2SCAN": 0.91, "HSE06": 0.85}, "r2SCAN_barrier_is_for_travel": "in all three dimensions", "directions": {"about": "These are r²SCAN's as relaxed, and those by extent count from form A. Directions and planes are in the conventional cell, and stand for their equivalents, which together may span more dimensions than one path does. All but the lowest had a lighter search, and so are upper bounds.", "r2SCAN_barriers_by_extent_of_travel_eV": {"in all three dimensions": 0.91}}, "path": {"about": "Structures and energies here are r²SCAN's as relaxed, before the final single points, and energies count from form A. A letter stands for all of a form's copies by symmetry, and a hop may be taken either way. Up to five of the lowest forms are listed, with those on the path. Other atoms than those named may lie well off their sites.", "forms": {"A": {"r2SCAN_energy_eV": 0.0, "is": "V between the sites. Nearest to the guest are 4 P at 2.45 Å and 6 Ga at 2.77 to 2.78 Å."}, "B": {"r2SCAN_energy_eV": 0.64, "is": "V between the sites. Nearest to the guest are 3 Ga at 2.49 to 2.50 Å, 3 P at 2.52 to 2.53 Å, 1 Ga at 2.77 Å and 3 P at 2.97 to 3.00 Å."}}, "hops": [{"hop": 1, "between": ["A", "B"], "largest_moves": "V by 2.0 Å", "r2SCAN_energies_along_it_eV": [0.0, 0.39, 0.91, 0.74, 0.64], "is_the_highest": true}, {"hop": 2, "between": ["B", "B"], "largest_moves": "V by 0.7 Å", "r2SCAN_energies_along_it_eV": [0.64, 0.66, 0.67, 0.67, 0.67]}], "a_sequence_of_hops_that_repeats": [1, 2, 1], "at_the_highest_saddle": "Nearest to the guest are 3 P at 2.39 Å and 3 Ga at 2.48 to 2.49 Å."}, "other_spins_with_energies_over_this_lowest_form": [{"unpaired_electrons": 3, "lowest_form_eV": {"r2SCAN_in_the_smaller_cell": 0.55}, "top_of_its_path_eV": {"r2SCAN_in_the_smaller_cell": 1.21}}, {"unpaired_electrons": 1, "lowest_form_eV": {"r2SCAN_in_the_smaller_cell": 0.35}, "top_of_its_path_eV": {"r2SCAN_in_the_smaller_cell": 1.58}}], "r2SCAN_as_relaxed_by_sites_in_the_supercell_eV": {"64": 0.93, "216": 0.91, "64, for the larger cell's form and saddle": 0.93}, "structures": {"about": "The cells are the host's r²SCAN ones. The atoms are those within 4.5 Å of the guest, in Å from it, as r²SCAN relaxed them. The saddle needn't lie beside the lowest form.", "space_group": "F-43m (216)", "conventional_cell_ang": [[5.451, 0.0, 0.0], [0.0, 5.451, 0.0], [0.0, 0.0, 5.451]], "supercell_ang": [[0.0, -16.353, 0.0], [-16.353, 0.0, 0.0], [0.0, 0.0, -16.353]], "lowest_form": ["V 0.00 0.00 0.00", "P -1.41 1.41 -1.41", "P -1.41 -1.42 1.42", "P 1.42 1.41 1.42", "P 1.42 -1.42 -1.41", "Ga -2.77 0.00 0.00", "Ga 0.00 0.00 -2.77", "Ga 0.00 2.77 0.00", "Ga 0.00 -2.77 0.00", "Ga 0.00 0.00 2.77", "Ga 2.78 0.00 0.00"], "highest_saddle": ["V 0.00 0.00 0.00", "P -0.71 0.71 -2.17", "P 2.17 0.70 0.72", "P -0.70 -2.17 0.72", "Ga 0.78 2.22 -0.78", "Ga -2.23 -0.78 -0.78", "Ga 0.78 -0.78 2.23", "Ga -1.97 1.97 1.97", "P 2.03 -2.03 -2.03", "P -0.65 3.43 0.66", "P -3.43 0.65 0.66", "P -0.65 0.65 3.44", "Ga 0.68 -0.68 -3.44", "Ga 3.45 -0.69 -0.68", "Ga 0.69 -3.45 -0.68"]}, "warnings_in_any_run_including_those_set_aside": {"cutoff_below_recommended": "The cutoff of 420 eV is below the recommended 500 eV.", "changed_orbitals": "An atom's p, d or f electrons moved to other orbitals or atoms between two SCF runs.", "neb_end_point": "The last end point has a residual force of 0.0529 eV/Å, so the barrier from this end point is underestimated.", "neb_electronic_states": "The barrier may be based on energies from two different electronic states.", "band_order_not_read": "Two electronic states cross at the path's highest point."}, "run_times": ["a first look at one charge, with several r²SCAN relaxations side by side, in our DFT code (65 atoms): 1,580 s on 16 vCPUs (AMD EPYC).", "a stretch of the search, which is many r²SCAN relaxations and elastic bands, in our DFT code, 23 runs (65 atoms): 1,587 to 9,650 s each on 16 vCPUs (AMD EPYC, Intel Xeon).", "r²SCAN single point, in our DFT code, 10 runs (65 atoms): 26 to 177 s each on 16 vCPUs (AMD EPYC, Intel Xeon).", "a stretch of the search, which is many r²SCAN relaxations and elastic bands, in our DFT code (217 atoms): 3,552 s on 32 vCPUs (AMD EPYC).", "r²SCAN single point, at the higher cutoff and on the finer mesh, in our DFT code, 2 runs (217 atoms): 708 to 741 s each on 16 vCPUs (AMD EPYC).", "relaxations in r²SCAN and then in HSE06, in our DFT code (65 atoms): 363 s on 16 vCPUs (AMD EPYC).", "elastic bands in r²SCAN and then in HSE06, with their ends' relaxations, in our DFT code (65 atoms): 1,514 s on 16 vCPUs (AMD EPYC).", "HSE06 single point, in our DFT code (65 atoms): 359 s on 16 vCPUs (AMD EPYC)."]}